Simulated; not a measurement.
{"formula": "SrAgGa3", "space_group": "Cmcm", "property": "orbital make-up of the electronic states", "method": {"name": "r²SCAN, with Löwdin's projections of the states", "program": "our DFT code", "known_error": "In our tests on 61 crystals, our DFT code and VASP agreed within 0.05 eV on a centre and 1 point on a share nine times in ten, but another choice of orbitals often changes a share by 10 to 60% of itself, and typically moves a centre by 0.1 eV, or by 0.3 for an early metal's d and 0.7 for a metal's p."}, "notes": ["Our DFT code projects the states on free atoms' orbitals, made orthogonal by Löwdin's method, and our own script averages over energy, so counts and shares are approximate.", "A shell's centre is the mean energy of the middle 80% of its filled states, over all its element's atoms, and its marks are the means around their 10% and 90% points. Its count includes its share of the bonds, so a formally empty shell has one too.", "Energies are from the Fermi level, and states are counted down to −12 eV, or −17 for Ga 4s and Ga 4p. A shell may have gaps between its marks, so its centre is a mean and needn't be a level. Weight in a distant band can pull a mark far out, and the centre too.", "Densities of states are of both spins, and are converged to about 5%, except beside narrow peaks and in dips. Those at the Fermi level are averaged over about 0.1 eV, so beside a steep edge they take in its tail.", "The rest of the states lies in shells that aren't named, such as most elements' outer s, or in no orbital, as between the atoms. Most metals' empty p shells aren't projected on, so their neighbours' counts and shares take in part of that weight.", "The empty d shell of Sr is projected on for the shares, and not for the counts.", "The d shell of Sr is wide enough to take in part of the neighbours' states, so its weight at the Fermi level can be too high."], "values": {"filled_shells": {"Ag 4d": {"electrons_per_atom": 9.7, "centre_eV": -5.42, "lower_mark_eV": -6.2, "upper_mark_eV": -4.5}, "Ga 4s": {"electrons_per_atom": 1.2, "centre_eV": -6.25, "lower_mark_eV": -9.8, "upper_mark_eV": -1.9}, "Ga 4p": {"electrons_per_atom": 2.4, "centre_eV": -3.08, "lower_mark_eV": -7.6, "upper_mark_eV": -0.7}}, "states_at_the_fermi_level_per_eV_per_atom": 0.32, "mean_states_per_eV_per_atom_in_ranges_from_the_fermi_level": {"−1.5 to 0 eV": 0.38, "−0.3 to 0 eV": 0.3, "0 to 0.3 eV": 0.3, "0 to 1.5 eV": 0.3}, "shares_at_the_fermi_level_percent": {"Ga 4p": 57, "Sr 4d": 20, "Ga 4s": 12, "Ag 4d": 4, "the rest": 6}, "states_at_the_fermi_level_per_eV_per_atom_of_its_element": {"Sr 4d": 0.32, "Ag 4d": 0.069, "Ga 4s": 0.065, "Ga 4p": 0.31}}, "structure": {"cell": {"a": 6.536, "b": 10.774, "c": 6.046}, "sites": [["Sr", "4c", 0, 0.2341, 0.25], ["Ag", "4c", 0, 0.8936, 0.25], ["Ga", "4c", 0, 0.6511, 0.25], ["Ga", "8e", 0.2876, 0, 0]], "relaxed_in": "r²SCAN", "starting_structure": "a calculated one, made by putting other elements into a structure from the Materials Project or the Crystallography Open Database and relaxing it with the learned potential PET-OMat"}, "ground_state": {"method": "r²SCAN", "program": "our DFT code", "energy_above_hull_meV_per_atom": 0, "magnetic_order": "none"}, "notes_on_the_results": {"notes": ["Within 1.5 eV of the Fermi level the density of states, per eV and atom and averaged over about 0.1 eV, is highest (0.54) at the lower end of that range. Within 1.5 eV of the Fermi level it is lowest (0.22) at the upper end of that range."]}, "run_times": {"this_property": ["Our DFT code, r²SCAN single point with density of states, 2 runs (10 atoms, 294 k-points, 1,584-point k-mesh for the density of states): 31 to 33 s each on 16 vCPUs (AMD EPYC).", "Of these, the runs added for the analysis of the shells (methods run: r²SCAN) used 8.8 vCPU-minutes.", "Of these, the runs added for the analysis of the Fermi level (methods run: r²SCAN) used 8.3 vCPU-minutes.", "A calculation may also rest on runs that weren't added for it."]}}